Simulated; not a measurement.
{"formula": "NaHf2(AsO4)3", "space_group": "R-3c", "property": "elastic stiffness", "method": {"name": "r²SCAN, from the stresses under strains of about 1% with the atoms relaxed, at 0 K", "program": "dft", "known_error": "In our tests of r²SCAN on semiconductors and insulators without moments, the bulk modulus was typically 6% from the measured one (167 crystals), and the shear modulus 4%, mostly too high (57)."}, "notes": ["The constants are the independent ones, in Voigt's notation, with x along a and y in the plane of a and b.", "The first three moduli are a polycrystal's, as Hill's means of Reuss's and Voigt's bounds, and they give the sound speeds and the Debye temperature. The hydrostatic bulk modulus is a single crystal's, in the limit of zero pressure. The minimum conductivity is Cahill's estimate of what vibrations alone would carry in the same solid fully disordered, at high temperature, and isn't the crystal's.", "An elastically stable crystal can still have unstable vibrations.", "The values leave out spin–orbit coupling.", "The remaining notes are on the crystal's structure and ground state.", "The gap in r²SCAN is typically 20 to 30% too narrow, by our tests."], "values": {"bulk_modulus_GPa": 87.3, "shear_modulus_GPa": 44.4, "young_modulus_GPa": 114, "poisson_ratio": 0.28, "elastically_stable": true, "elastic_constants_GPa": {"C11": 173, "C12": 81.8, "C13": 53.2, "C33": 103, "C44": 47.3, "C14": -6.9}, "density_g_per_cm3": 4.76, "hydrostatic_bulk_modulus_GPa": 83.0, "bulk_modulus_bounds_GPa": [83.0, 91.7], "shear_modulus_bounds_GPa": [43.5, 45.4], "universal_anisotropy_index": 0.32, "bulk_over_shear_modulus": 1.97, "young_moduli_along_x_y_z_GPa": [123, 123, 80.8], "linear_compressibilities_along_x_y_z_per_TPa": [2.42, 2.42, 7.21], "longitudinal_sound_speed_km_per_s": 5.55, "transverse_sound_speed_km_per_s": 3.06, "mean_sound_speed_km_per_s": 3.41, "debye_temperature_K": 407, "minimum_lattice_thermal_conductivity_W_per_m_K": 1.0}, "structure": {"cell": {"a": 9.168, "c": 22.932}, "sites": [["Na", "6b", 0, 0, 0], ["Hf", "12c", 0, 0, 0.1426], ["As", "18e", 0.2909, 0, 0.25], ["O", "36f", 0.0111, 0.1923, 0.1902], ["O", "36f", 0.0227, 0.1838, 0.9166]], "relaxed_in": "r²SCAN", "starting_structure": "a calculated one from the Materials Cloud three-dimensional crystals database, as copied in the data set Massive Atomic Diversity"}, "ground_state": {"method": "r²SCAN", "program": "dft", "energy_above_hull_meV_per_atom": 0, "magnetic_order": "none"}, "run_times": {"this_property": ["r²SCAN relaxation in a fixed cell for the elastic constants, 5 runs (36 atoms, 50 k-points): from 11 s (2 steps) to 56 s (6 steps) on 16 vCPUs (AMD EPYC), summing to 3.1 min."]}}